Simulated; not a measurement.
{"formula": "C11H10N2O6", "space_group": "P-1", "property": "Bader charges", "method": {"name": "r²SCAN+rVV10, with Bader's analysis of the density", "program": "our DFT code", "known_error": "In our tests on over 100 crystals, our DFT code's and VASP's mean charges of an element differed by 0.01 e in the median, and by about 0.3 e at most, in perchlorates, where our DFT code's match a calculation with all the electrons."}, "notes": ["Sites are numbered by element in the order of the structure's list, and are given only where an element's atoms differ by 0.05 e or more.", "A Bader charge is not an oxidation state: in a salt it's usually smaller, and in an alloy it also counts how the atoms share the space.", "Our own script averages the atoms' charges, and gives any maximum of the density on a bond between two like atoms of a non-metal or metalloid to those atoms.", "The remaining notes are on the crystal's structure and ground state.", "In a crystal of molecules, the gap in r²SCAN+rVV10 was typically 35 to 45% narrower than by G₀W₀ in our tests."], "structure": {"cell": {"a": 7.46, "b": 7.418, "c": 10.007, "alpha": 99.45, "beta": 103.43, "gamma": 94.75}, "sites": [["C", "2i", -0.0015, 0.4199, 0.2326], ["C", "2i", 0.0186, 0.3133, 0.5995], ["C", "2i", 0.0284, 0.094, 0.2133], ["C", "2i", 0.0821, 0.5491, 0.3556], ["C", "2i", 0.1347, 0.9395, 0.1704], ["C", "2i", 0.1759, 0.5667, 0.8479], ["C", "2i", 0.1955, 0.3078, 0.6809], ["C", "2i", 0.2467, 0.3007, 0.1391], ["C", "2i", 0.2755, 0.4274, 0.8061], ["C", "2i", 0.3372, 0.1338, 0.0942], ["C", "2i", 0.3484, 0.6704, 0.5399], ["H", "2i", 0.0361, 0.7863, 0.4963], ["H", "2i", 0.0389, 0.8121, 0.1351], ["H", "2i", 0.2341, 0.6681, 0.9426], ["H", "2i", 0.2415, 0.9247, 0.2627], ["H", "2i", 0.2715, 0.6858, 0.6206], ["H", "2i", 0.3666, 0.801, 0.5048], ["H", "2i", 0.4141, 0.4178, 0.8646], ["H", "2i", 0.3824, 0.1528, 0.0006], ["H", "2i", 0.4603, 0.1267, 0.178], ["H", "2i", 0.4827, 0.6265, 0.5801], ["O", "2i", 0.1003, 0.926, 0.7336], ["O", "2i", 0.2142, 0.9684, 0.059], ["O", "2i", 0.2539, 0.5274, 0.4238], ["O", "2i", 0.2548, 0.0961, 0.5055], ["O", "2i", 0.3018, 0.4552, 0.1298], ["O", "2i", 0.4465, 0.1427, 0.7101], ["N", "2i", 0.0929, 0.2674, 0.1924], ["N", "2i", 0.3062, 0.1719, 0.6289]], "relaxed_in": "r²SCAN+rVV10", "starting_structure": "a measured one from the Crystallography Open Database"}, "values": {"mean_charges_e": {"C": 0.51, "H": 0.1, "O": -0.95, "N": -0.46}, "charges_of_unlike_sites_e": {"C1": 0.36, "C2": 0.02, "C3": 1.49, "C4": 0.61, "C5": 0.5, "C6": 0.02, "C7": 0.22, "C8": 1.48, "C9": 0.02, "C10": 0.5, "C11": 0.4, "H1": 0.15, "H2": 0.08, "H3": 0.12, "H4": 0.11, "H5": 0.06, "H6": 0.08, "H7": 0.14, "H8": 0.09, "H9": 0.09, "H10": 0.07, "O1": -1.22, "O2": -1.12, "O3": -1.16, "O4": -0.5, "O5": -1.2, "O6": -0.49, "N1": -1.29, "N2": 0.38}, "mean_basin_volumes_Å3": {"C": 8.3, "H": 5.9, "O": 15.7, "N": 8.9}}, "ground_state": {"method": "r²SCAN+rVV10", "program": "our DFT code", "energy_above_hull_meV_per_atom": 377, "magnetic_order": "none"}, "notes_on_the_results": {"notes": ["The remaining notes are on the crystal's structure and ground state.", "Its volume ends 5% smaller than in the measured structure from which it began. The calculation leaves out thermal and zero-point expansion."]}, "run_times": {"this_property": ["Our DFT code, r²SCAN+rVV10 single point with Bader charges (58 atoms, 96 k-points): 44 s on 16 vCPUs (Intel Xeon)."]}}